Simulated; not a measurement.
{"material": "amorphous Ge₄₅Se₅₅", "family": "infrared chalcogenide glasses", "design": {"base": "Se", "second": "Ge", "second_percent": 45, "third": null, "third_percent": 0, "fourth": null, "fourth_percent": 0}, "nominal_atomic_percent": {"Ge": 45.0, "Se": 55.0}, "method": "A learned potential (a NEP) cooled 6 melts of about 100 atoms (starting temperature 1200 K) at 0.7 K/ps, under 0.3 GPa, and another, PET-MAD, annealed them. r²SCAN+rVV10 then relaxed each glass's atoms and volume at 0 K. The melts were cooled under a load, which was chosen to bring six trial glasses near their measured densities. So fast a quench leaves more disorder than a real glass has, and the composition may really crystallise or unmix. VASP then calculated the cells in r²SCAN+rVV10 at one k-point, without spin. A cell counts as relaxed if no force is over 0.15 eV/Å. A learned potential proposes how the ions follow a strain or a field, and directions in which it slides are pinned. That can leave one cell's modulus a fifth too high. The moduli are Voigt's averages, an upper bound. Neighbours are counted within 0.4 Å of the sum of their covalent radii but not across four-membered rings, and their means are over the atoms. The mean bond length averages each kind of bond's median. The formation energy is from the elements' crystals and molecules, whose runs had their own cutoff and k-meshes, with no correction. The electrons' responses are plain r²SCAN's. The spectrum is of independent electrons on a finer mesh, with the empty bands raised by HSE06's shift. Tauc's line is fitted where α is 100,000 to 400,000 per cm. The index is at 1550 nm, from that spectrum alone. The index leaves out the defects' absorption, below the Tauc gap or under 0.25 eV in r²SCAN. A nearly gapless cell's index can be a fifth from the others'.", "check_against_measurements": {"summary": "Against measurements on chalcogenide films and glasses, this method's mean error, and its root-mean-square error in a change, were: density 3% low and 4% (32 cases, and 1 with no value); Young's modulus 14% low and 20% (32 cases); index 7% high and 11% (18 cases); dielectric constant κ 4% high and 24% (8 cases, and 2 with no value); Tauc gap 22% low and 29% (27 cases). Over amorphous materials of all sorts, they were 1% high and 2% for 50 bond lengths, and 1% high and 13% for 53 coordination numbers. Between like materials the Tauc gap did no better than predicting no change. There were too few cases to judge dielectric constant κ. No formation energy or thermal conductivity was compared.", "properties": {"density": {"bar": "met", "least_change_taken_as_resolved": "10%"}, "Young's modulus": {"bar": "missed, with an error in a change of 20%, against a bar of 13% and 44% for predicting no change", "least_change_taken_as_resolved": "22%"}, "refractive index": {"bar": "missed, with an error in a change of 11%, against a bar of 3.5% and 22% for predicting no change", "least_change_taken_as_resolved": "13%"}, "mean bond length": {"bar": "missed, with an error in a change of 2.7% among films, against a bar of 2% and 22% for predicting no change", "least_change_taken_as_resolved": "4%"}, "mean coordination number": {"bar": "missed, with an error in a change of 13% (15% among films), against a bar of 10% and 69% for predicting no change", "least_change_taken_as_resolved": "17%"}}, "failed": {"Tauc gap, between like materials": "an error in a change of 29%, against a bar of 9% and 24% for predicting no change"}}, "remarks": ["Tauc's line is fitted to the cells' mean r²SCAN spectrum of independent electrons, raised by that much, where α is 100,000 to 400,000 cm⁻¹."], "density_g_per_cm3": {"mean": 4.62, "standard_error": 0.023, "cells": 6}, "youngs_modulus_gpa": {"mean": 24.748, "standard_error": 1.101, "cells": 6}, "refractive_index": {"mean": 3.099, "standard_error": 0.029, "cells": 4}, "static_dielectric_constant": {"mean": 18.364, "standard_error": 1.344, "cells": 4}, "tauc_gap_ev": {"mean": 1.141, "standard_error": 0.031, "cells": 4}, "mean_coordination": {"mean": 2.893, "standard_error": 0.007, "cells": 6}, "mean_bond_length_angstrom": {"mean": 2.466, "standard_error": 0.006, "cells": 6}, "formation_energy_ev_per_atom": {"mean": -0.15, "standard_error": 0.003, "cells": 6}, "reuss_lower_bound_on_youngs_modulus_gpa": 21.793, "neighbours": {"Ge": {"Ge": {"number": 0.674, "median_distance_angstrom": 2.555}, "Se": {"number": 2.878, "median_distance_angstrom": 2.456}}, "Se": {"Ge": {"number": 2.355, "median_distance_angstrom": 2.456}}}, "spectrum": {"note": "Near and below the gap it includes the defect states that so fast a quench leaves.", "photon_energy_ev": [0.1, 0.6, 1.1, 1.6, 2.1, 2.6, 3.1, 3.6, 4.1], "epsilon_2": [0.0, 0.068, 0.56, 2.141, 4.179, 6.352, 7.954, 9.39, 10.482]}, "notes_on_the_results": {"remarks": ["HSE06's highest filled and lowest empty levels at Γ, which may be a defect's, lie 0.75, 1.29, 1.33, 1.36 eV apart in the cells. It puts the six levels on each side of the gap 0.41 eV further apart, on average, than r²SCAN does.", "The cells' own indices are 3.182, 3.051, 3.074, 3.090, and those cells' mean density is 4.602 g/cm³."]}, "run_times": ["melt and quench on a learned NEP in LAMMPS, and an anneal on PET-MAD-S 1.6, 6 runs (100 atoms): 1,079 to 1,331 s each on 4 vCPUs (AMD EPYC).", "r²SCAN+rVV10 relaxation in VASP, 6 runs (100 atoms): 503 to 669 s each on 16 vCPUs (AMD EPYC, Intel Xeon).", "r²SCAN response to a field in VASP, 4 runs (100 atoms): 1,358 to 2,165 s each on 16 vCPUs (AMD EPYC, Intel Xeon).", "r²SCAN+rVV10 force constants in VASP, 4 runs (100 atoms): 426 to 824 s each on 16 vCPUs (AMD EPYC, Intel Xeon).", "r²SCAN+rVV10 elastic constants in VASP, 6 runs (100 atoms): 595 to 1,109 s each on 16 vCPUs (AMD EPYC).", "HSE06 levels in VASP, 4 runs (100 atoms): 145 to 193 s each on 16 vCPUs (AMD EPYC).", "r²SCAN optical spectrum in VASP, 4 runs (100 atoms): 332 to 570 s each on 16 vCPUs (AMD EPYC)."]}